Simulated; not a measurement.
{"material": "amorphous Hf₅₀Si₂₃Lu₁₄Al₁₃ oxide", "family": "amorphous high-κ oxides", "design": {"base": "Hf", "second": "Lu", "second_percent": 14, "third": "Si", "third_percent": 23, "fourth": "Al", "fourth_percent": 13, "nitrogen": 0}, "nominal_atomic_percent": {"Al": 4.54, "Hf": 17.45, "Lu": 4.89, "O": 65.1, "Si": 8.03}, "method": "The learned potential PET-MAD-S 1.6 cooled 6 melts of about 100 atoms (starting temperature 4300 to 4400 K) at 94 to 97 K/ps, with its pressure corrected to DFT's, to 45% of their starting temperature, and then to 300 K in a few ps. r²SCAN+rVV10 then relaxed each glass's atoms and volume at 0 K. Springs kept the hot anions from pairing. So fast a quench leaves more disorder than a real glass has, and the composition may really crystallise or unmix. VASP then calculated the cells in r²SCAN+rVV10 at one k-point, without spin. A cell counts as relaxed if no force is over 0.15 eV/Å. A learned potential proposes how the ions follow a strain or a field, and directions in which it slides are pinned. That can leave one cell's modulus a fifth too high. The moduli are Voigt's averages, an upper bound. Neighbours are counted within 1.32 times the cation's usual distance to its three nearest anions, and their means are over the cations. The mean bond length averages each kind of bond's median. The formation energy is from the elements' crystals and molecules, whose runs had their own cutoff and k-meshes, with no correction. The electrons' responses are plain r²SCAN's. The spectrum is of independent electrons on a finer mesh, with the empty bands raised by HSE06's shift. Tauc's line is fitted where α is 30,000 to 200,000 per cm, and no gap is given where it ends well below the cells' lowest transitions. The index is at 633 nm, from ε∞ in a finite field, with that spectrum's dispersion.", "check_against_measurements": {"summary": "Against measurements on dense films and bulk glasses of oxides and oxynitrides, this method's mean error, and its root-mean-square error in a change, were: density 1% low and 5% (45 cases); Young's modulus 18% low and 21% (29 cases); index 1% high and 3% (34 cases); dielectric constant κ 3% low and 37% (76 cases); Tauc gap 13% low and 23% (31 cases, and 1 with no value). Over amorphous materials of all sorts, they were 1% high and 2% for 50 bond lengths, and 1% high and 13% for 53 coordination numbers. No formation energy or thermal conductivity was compared.", "properties": {"density": {"bar": "met", "least_change_taken_as_resolved": "12%"}, "Young's modulus": {"bar": "missed, with an error in a change of 21% (23% among films), against a bar of 11% and 64% for predicting no change", "least_change_taken_as_resolved": "26%"}, "refractive index": {"bar": "missed, with an error in a change of 4.1% among films, against a bar of 3.5% and 19% for predicting no change", "least_change_taken_as_resolved": "7%"}, "dielectric constant κ": {"bar": "missed, with an error in a change of 37% (45% among films), against a bar of 15% and 90% for predicting no change", "least_change_taken_as_resolved": "57%"}, "Tauc gap": {"bar": "missed, with an error in a change of 23%, against a bar of 9% and 39% for predicting no change", "least_change_taken_as_resolved": "26%"}, "mean bond length": {"bar": "missed, with an error in a change of 2.7% among films, against a bar of 2% and 22% for predicting no change", "least_change_taken_as_resolved": "4%"}, "mean coordination number": {"bar": "missed, with an error in a change of 13% (15% among films), against a bar of 10% and 69% for predicting no change", "least_change_taken_as_resolved": "17%"}}}, "density_g_per_cm3": {"mean": 7.044, "standard_error": 0.083, "cells": 6}, "youngs_modulus_gpa": {"mean": 120.788, "standard_error": 5.199, "cells": 6}, "refractive_index": {"mean": 1.875, "standard_error": 0.013, "cells": 4}, "static_dielectric_constant": {"mean": 12.117, "standard_error": 0.619, "cells": 4}, "tauc_gap_ev": {"mean": 5.815, "standard_error": 0.052, "cells": 4}, "mean_coordination": {"mean": 5.483, "standard_error": 0.055, "cells": 6}, "mean_bond_length_angstrom": {"mean": 2.003, "standard_error": 0.005, "cells": 6}, "formation_energy_ev_per_atom": {"mean": -3.481, "standard_error": 0.006, "cells": 6}, "reuss_lower_bound_on_youngs_modulus_gpa": 110.055, "neighbours": {"Al": {"O": {"number": 4.704, "median_distance_angstrom": 1.82}}, "Hf": {"O": {"number": 6.067, "median_distance_angstrom": 2.083}}, "Lu": {"O": {"number": 6.345, "median_distance_angstrom": 2.247}}, "O": {"Al": {"number": 0.326, "median_distance_angstrom": 1.82}, "Hf": {"number": 1.633, "median_distance_angstrom": 2.083}, "Lu": {"number": 0.472, "median_distance_angstrom": 2.247}, "Si": {"number": 0.508, "median_distance_angstrom": 1.64}}, "Si": {"O": {"number": 4.125, "median_distance_angstrom": 1.64}}}, "spectrum": {"note": "Near and below the gap it includes the defect states that so fast a quench leaves.", "photon_energy_ev": [4.8, 5.3, 5.8, 6.3, 6.8, 7.3, 7.8, 8.3, 8.8], "epsilon_2": [0.0, 0.0, 0.031, 0.253, 0.916, 1.946, 2.947, 3.568, 3.793]}, "notes_on_the_results": {"remarks": ["HSE06's highest filled and lowest empty levels at Γ, which may be a defect's, lie 5.69, 5.45, 5.47, 5.73 eV apart in the cells. It puts the six levels on each side of the gap 1.16 eV further apart, on average, than r²SCAN does.", "Tauc's line is fitted to the cells' mean r²SCAN spectrum of independent electrons, raised by that much, where α is 30,000 to 200,000 cm⁻¹. α first reaches 10,000 cm⁻¹ at 6.05 eV and 100,000 cm⁻¹ at 6.70 eV.", "The cells' own indices are 1.887, 1.905, 1.856, 1.852, and those cells' mean density is 6.962 g/cm³."]}, "run_times": ["melt and quench on the learned potential PET-MAD-S 1.6 (with VASP's single points, to correct its pressure), 6 runs (98 to 103 atoms): 5,618 to 10,537 s each on 4 vCPUs (AMD EPYC).", "r²SCAN+rVV10 relaxation in VASP, 6 runs (98 to 103 atoms): 883 to 6,948 s each on 16 vCPUs (AMD EPYC, Intel Xeon).", "r²SCAN response to a field in VASP, 4 runs (98 to 103 atoms): 1,069 to 4,634 s each on 16 vCPUs (AMD EPYC, Intel Xeon).", "r²SCAN+rVV10 force constants in VASP, 4 runs (98 to 103 atoms): 605 to 998 s each on 16 vCPUs (AMD EPYC, Intel Xeon).", "r²SCAN+rVV10 elastic constants in VASP, 6 runs (98 to 103 atoms): 1,224 to 2,255 s each on 16 vCPUs (AMD EPYC, Intel Xeon).", "HSE06 levels in VASP, 4 runs (98 to 103 atoms): 225 to 374 s each on 16 vCPUs (AMD EPYC, Intel Xeon).", "r²SCAN optical spectrum in VASP, 4 runs (98 to 103 atoms): 676 to 1,318 s each on 16 vCPUs (AMD EPYC, Intel Xeon)."]}